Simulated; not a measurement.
{"material": "amorphous SiO₂/largely crystalline HfO₂ with an oxide layer of 50% Ba and 50% La", "family": "dipole layers between amorphous silica and largely crystalline hafnia", "design": {"dopant": "Ba", "codopant": "La", "share": 50}, "added_cations_1e14_per_cm2": {"Ba": 3.63, "La": 3.63}, "method": "Learned potentials made this structure. NEP89 quenched the two films, and PET-MAD relaxed them, and then, with every mass set to 25 u, melted the middle of the stack at 5000 K, held it at 3200 K for 4.5 ps, cooled it to 1400 K in 9 ps and then to 100 K, and relaxed it. r²SCAN at 500 eV (PAW, Γ point, dipole correction) then relaxed it for up to 12 steps, towards 0.12 eV/Å. Atoms tagged 0 stayed where the potentials put them, and those tagged 2 moved as one body. The undoped stacks' and crystalline oxides' values were calculated beforehand in the DFT code, with the same PAW files. A threshold shift is the vacuum step of a blank, which is the same stack with a layer of HfO₂, less this stack's.", "check_against_measurements": "This method missed its check: for six elements, differences between mean shifts were 0.32 V off, where 0.25 was allowed and predicting no change gives 0.44. That supports a large change's direction, and not its size. The other quantities are unchecked. No measured shift was compared for Ba.", "limits": "There is no silicon channel, gate metal or fixed charge, and the layer was put at the interface by hand. The potentials have no explicit long-range electrostatics. PET-MAD's energies favour large dipoles more than r²SCAN's do, so it probably exaggerates differences between layers. The slab's free faces can set its gap. The melt's height is fixed by an assumed volume for each oxide, which the added thickness mostly repeats.", "note": "This is one small glass. Its step scatters from glass to glass by 0.6 to 1.2 V, depending on the layer, so only the mean of many is a prediction. A state's shares are as the DFT code divides it among the atoms, and another division would give other shares.", "zero_of_the_shifts": "The blank only adds HfO₂ to HfO₂, which should shift nothing, yet its vacuum step lies 0.26 ± 0.05 V from that of the stack with no layer, for an unknown cause. So the zero of these shifts is unsure by about that much, and those from the blank were mostly more negative than the measured ones.", "threshold_shift_of_all_cells_V": {"mean": -1.017, "standard_error": 0.071, "cells": 128, "mean_from_the_stack_with_no_layer": -0.752}, "r2SCAN": {"vacuum_step_hafnia_less_silica_eV": -0.165, "slab_gap_eV": 3.919, "highest_filled_state_shares": {"O": 0.96, "Si": 0.0, "Hf": 0.04, "La": 0.0, "Ba": 0.0}, "lowest_empty_state_shares": {"O": 0.54, "Si": 0.02, "Hf": 0.26, "La": 0.11, "Ba": 0.07}, "threshold_shift_V": -1.187, "largest_force_left_eV_per_angstrom": 0.068, "dopants": {"Ba": {"effective_coordination_number": 6.43, "oxygen_bond_angstrom": 2.778, "share_of_its_oxygens_on_Si": 0.48, "share_of_its_oxygens_on_Hf": 0.59}, "La": {"effective_coordination_number": 5.55, "oxygen_bond_angstrom": 2.422, "share_of_its_oxygens_on_Si": 0.35, "share_of_its_oxygens_on_Hf": 0.74}}, "Si_O_Si_bridges": 43, "oxygens_on_one_Si": 10, "O_O_bonds": 0}, "structure_from_the_learned_potentials": {"cell_angstrom": [10.5, 10.5, 29.0], "elements": "O O O O Si O O Si O Si O Si O O O O O Si Si O O Si Si Si O Si O O O Si O O O Si Si O O O Si O Si O O Si O Si O O Si O O O O O Si O O O O O O Si O Si Si O O O Si O O Si O O Hf O O O O O Hf O Hf Hf O O O Hf Hf O Hf Hf O O Hf Hf O O O O O O O O O Hf O O Hf Hf O O O O O O O Hf O O O Hf Hf Hf O Hf Hf O O O Hf O O O Hf O O O Hf O Hf O Hf O O O O La La Ba La O O O Ba La O Ba O O Ba O", "tags": "111010101100111010101010011111110101000001110000000000011001110011110001112212122212112122222111111122121221212212112121112111222212211221112122111111111111111111", "positions_angstrom": [[2.488, 5.857, 11.316], [7.868, 8.322, 9.587], [10.035, 3.956, 9.914], [5.884, 2.443, 5.351], [9.876, 2.423, 10.4], [0.564, 1.267, 5.266], [6.296, 1.928, 12.234], [8.22, 1.629, 8.151], [8.826, 6.04, 9.169], [3.826, 5.384, 10.391], [4.979, 0.571, 7.117], [3.121, 4.092, 7.534], [6.812, 10.042, 11.411], [0.474, 9.38, 9.504], [1.128, 8.08, 11.727], [8.508, 2.124, 5.112], [9.403, 9.573, 11.532], [9.2, 8.319, 5.729], [1.464, 8.323, 8.808], [8.0, 7.351, 5.123], [5.656, 1.014, 9.638], [5.835, 0.018, 8.37], [7.916, 8.889, 11.106], [1.862, 1.843, 8.629], [3.276, 1.653, 5.483], [4.325, 7.9, 8.855], [8.485, 1.867, 9.723], [3.289, 4.87, 8.953], [10.252, 5.894, 11.502], [1.085, 6.604, 10.985], [4.734, 4.517, 11.3], [1.074, 6.859, 9.391], [7.012, 6.582, 7.4], [9.132, 5.165, 10.49], [3.934, 6.487, 6.021], [2.974, 8.683, 9.32], [9.583, 1.3, 7.348], [5.411, 6.386, 5.327], [4.66, 1.943, 6.301], [0.157, 7.94, 5.079], [6.974, 6.236, 5.798], [9.936, 2.263, 11.988], [3.006, 1.62, 9.759], [4.132, 9.063, 15.402], [1.915, 0.639, 7.537], [9.534, 1.0, 5.745], [1.792, 3.168, 7.666], [2.84, 7.321, 5.162], [8.152, 7.243, 8.36], [7.395, 0.229, 7.963], [2.162, 9.77, 5.276], [4.149, 7.168, 7.463], [7.429, 4.682, 5.48], [3.195, 5.057, 6.246], [1.643, 8.293, 5.659], [4.234, 0.291, 11.636], [4.594, 6.851, 10.069], [9.048, 9.944, 5.478], [7.467, 2.858, 7.393], [7.51, 7.787, 12.202], [2.666, 2.366, 12.33], [5.775, 0.813, 11.241], [4.41, 3.12, 7.39], [1.981, 0.748, 5.892], [2.835, 1.163, 11.34], [0.56, 1.693, 9.576], [5.478, 8.999, 8.731], [1.602, 0.05, 11.613], [7.337, 3.072, 5.785], [9.196, 7.953, 7.332], [1.437, 8.235, 7.256], [0.489, 9.494, 11.118], [3.215, 10.301, 14.962], [7.926, 8.455, 20.293], [2.214, 0.46, 23.493], [0.462, 6.859, 23.917], [4.547, 9.272, 16.97], [2.218, 9.707, 21.908], [10.126, 6.033, 19.559], [5.715, 9.714, 21.905], [9.214, 0.461, 23.491], [5.715, 7.187, 22.106], [8.846, 10.253, 19.911], [5.714, 0.464, 23.489], [7.552, 5.682, 19.38], [10.011, 3.828, 15.253], [5.714, 1.937, 22.099], [10.336, 2.403, 16.647], [7.466, 8.301, 22.389], [7.465, 4.418, 23.862], [5.714, 5.713, 23.494], [0.466, 3.046, 22.391], [3.966, 4.418, 23.865], [7.314, 3.235, 15.119], [7.102, 7.594, 14.127], [5.731, 6.167, 18.476], [6.807, 7.744, 17.841], [4.352, 3.644, 15.549], [9.119, 3.723, 17.762], [1.499, 2.348, 17.938], [0.465, 4.416, 23.862], [9.215, 7.182, 22.096], [3.868, 2.51, 20.223], [7.468, 6.861, 23.916], [0.447, 3.221, 20.263], [7.466, 3.051, 22.388], [2.215, 7.179, 22.103], [0.239, 0.445, 19.899], [3.964, 8.299, 22.393], [9.125, 4.289, 19.741], [7.465, 9.669, 23.864], [0.463, 9.666, 23.859], [7.504, 3.067, 20.292], [2.215, 1.93, 22.101], [3.024, 0.216, 18.865], [4.359, 7.38, 19.666], [3.963, 6.859, 23.921], [8.606, 5.064, 15.988], [9.216, 1.932, 22.101], [5.524, 8.99, 14.559], [6.668, 5.35, 16.676], [8.676, 7.268, 18.768], [3.964, 3.05, 22.39], [3.879, 5.762, 15.315], [9.136, 0.921, 16.325], [1.825, 1.58, 19.78], [2.214, 5.71, 23.494], [5.714, 4.465, 21.907], [3.964, 1.61, 23.917], [3.966, 9.668, 23.866], [5.996, 3.444, 16.565], [7.464, 1.611, 23.914], [9.212, 9.71, 21.906], [8.197, 8.95, 15.044], [5.793, 2.252, 19.534], [9.216, 4.459, 21.905], [0.465, 1.608, 23.92], [9.378, 6.638, 16.902], [3.442, 8.786, 18.582], [1.8, 8.003, 18.144], [9.214, 5.712, 23.488], [9.169, 9.244, 18.198], [0.466, 8.296, 22.388], [2.217, 4.458, 21.909], [1.285, 1.946, 15.279], [5.604, 1.652, 17.474], [2.252, 5.259, 14.451], [1.143, 3.567, 13.493], [6.389, 4.254, 12.879], [8.407, 1.044, 13.687], [7.149, 9.989, 17.009], [3.239, 7.745, 15.113], [5.557, 4.004, 18.575], [8.137, 5.926, 14.275], [2.149, 5.489, 19.369], [3.188, 1.53, 16.444], [7.881, 4.751, 11.335], [3.818, 8.245, 12.443], [4.048, 6.023, 17.299], [7.188, 0.622, 19.274], [0.303, 8.652, 16.132], [5.353, 6.283, 13.993]]}, "structure_after_r2SCAN": {"cell_angstrom": [10.5, 10.5, 29.0], "elements": "O O O O Si O O Si O Si O Si O O O O O Si Si O O Si Si Si O Si O O O Si O O O Si Si O O O Si O Si O O Si O Si O O Si O O O O O Si O O O O O O Si O Si Si O O O Si O O Si O O Hf O O O O O Hf O Hf Hf O O O Hf Hf O Hf Hf O O Hf Hf O O O O O O O O O Hf O O Hf Hf O O O O O O O Hf O O O Hf Hf Hf O Hf Hf O O O Hf O O O Hf O O O Hf O Hf O Hf O O O O La La Ba La O O O Ba La O Ba O O Ba O", "tags": "111010101100111010101010011111110101000001110000000000011001110011110001112212122212112122222111111122121221212212112121112111222212211221112122111111111111111111", "positions_angstrom": [[2.486, 5.889, 11.301], [7.867, 8.338, 9.553], [10.046, 3.949, 9.87], [5.884, 2.443, 5.351], [9.885, 2.427, 10.386], [0.564, 1.267, 5.266], [6.325, 1.848, 12.217], [8.22, 1.629, 8.151], [8.83, 6.044, 9.165], [3.802, 5.382, 10.369], [4.979, 0.571, 7.117], [3.121, 4.092, 7.534], [6.747, 9.94, 11.391], [0.466, 9.382, 9.484], [1.073, 8.077, 11.716], [8.508, 2.124, 5.112], [9.38, 9.594, 11.502], [9.2, 8.319, 5.729], [1.451, 8.309, 8.81], [8.0, 7.351, 5.123], [5.67, 1.014, 9.633], [5.835, 0.018, 8.37], [7.916, 8.855, 11.087], [1.862, 1.843, 8.629], [3.276, 1.653, 5.483], [4.324, 7.891, 8.858], [8.493, 1.86, 9.718], [3.254, 4.897, 8.93], [10.236, 5.86, 11.49], [1.057, 6.594, 10.982], [4.687, 4.449, 11.229], [1.041, 6.853, 9.387], [7.012, 6.582, 7.4], [9.123, 5.136, 10.467], [3.934, 6.487, 6.021], [2.964, 8.651, 9.336], [9.583, 1.3, 7.348], [5.411, 6.386, 5.327], [4.66, 1.943, 6.301], [0.157, 7.94, 5.079], [6.974, 6.236, 5.798], [9.953, 2.264, 11.97], [3.014, 1.611, 9.738], [4.189, 9.012, 15.23], [1.915, 0.639, 7.537], [9.534, 1.0, 5.745], [1.792, 3.168, 7.666], [2.84, 7.321, 5.162], [8.152, 7.243, 8.36], [7.395, 0.229, 7.963], [2.162, 9.77, 5.276], [4.149, 7.168, 7.463], [7.429, 4.682, 5.48], [3.195, 5.057, 6.246], [1.643, 8.293, 5.659], [4.222, 0.282, 11.602], [4.612, 6.828, 10.053], [9.048, 9.944, 5.478], [7.467, 2.858, 7.393], [7.59, 7.69, 12.134], [2.664, 2.382, 12.276], [5.77, 0.755, 11.225], [4.41, 3.12, 7.39], [1.981, 0.748, 5.892], [2.832, 1.159, 11.317], [0.563, 1.681, 9.568], [5.463, 9.002, 8.727], [1.609, 0.034, 11.587], [7.337, 3.072, 5.785], [9.196, 7.953, 7.332], [1.437, 8.235, 7.256], [0.469, 9.502, 11.095], [3.418, 10.282, 14.641], [7.865, 8.089, 20.158], [2.152, 0.04, 23.348], [0.4, 6.439, 23.772], [4.488, 9.222, 16.806], [2.156, 9.287, 21.764], [10.094, 5.699, 19.437], [5.653, 9.294, 21.76], [9.152, 0.042, 23.346], [5.653, 6.768, 21.961], [8.757, 9.9, 19.802], [5.652, 0.044, 23.344], [7.511, 5.381, 19.29], [9.796, 3.43, 15.073], [5.652, 1.518, 21.954], [10.282, 2.112, 16.56], [7.404, 7.881, 22.244], [7.403, 3.999, 23.717], [5.652, 5.294, 23.349], [0.404, 2.627, 22.246], [3.904, 3.998, 23.72], [7.076, 3.056, 15.042], [7.105, 7.4, 14.029], [5.705, 5.955, 18.491], [6.738, 7.503, 17.778], [4.081, 3.633, 15.59], [9.097, 3.45, 17.631], [1.414, 1.98, 17.859], [0.403, 3.997, 23.717], [9.153, 6.762, 21.951], [3.801, 2.066, 20.068], [7.406, 6.441, 23.771], [0.365, 2.843, 20.124], [7.404, 2.631, 22.243], [2.153, 6.76, 21.958], [0.147, 0.066, 19.838], [3.902, 7.879, 22.248], [9.092, 3.955, 19.634], [7.403, 9.249, 23.719], [0.401, 9.246, 23.714], [7.453, 2.739, 20.13], [2.153, 1.51, 21.956], [2.816, -0.274, 18.627], [4.218, 7.122, 19.677], [3.901, 6.44, 23.776], [8.456, 4.725, 15.887], [9.154, 1.513, 21.956], [5.613, 8.824, 14.469], [6.576, 5.119, 16.668], [8.66, 6.944, 18.641], [3.902, 2.63, 22.246], [3.762, 5.743, 15.257], [9.065, 0.665, 16.225], [1.768, 1.118, 19.665], [2.152, 5.29, 23.349], [5.652, 4.045, 21.762], [3.902, 1.19, 23.772], [3.904, 9.248, 23.721], [5.759, 3.3, 16.497], [7.402, 1.191, 23.769], [9.15, 9.29, 21.761], [8.249, 8.637, 14.983], [5.729, 1.975, 19.397], [9.154, 4.04, 21.76], [0.403, 1.188, 23.775], [9.274, 6.29, 16.764], [3.356, 8.272, 18.294], [1.661, 7.541, 17.988], [9.152, 5.293, 23.343], [9.126, 8.923, 18.081], [0.404, 7.876, 22.243], [2.155, 4.039, 21.765], [1.261, 1.754, 15.203], [5.513, 1.469, 17.355], [2.019, 5.332, 14.553], [1.134, 3.466, 13.556], [6.334, 4.159, 12.802], [8.41, 1.019, 13.678], [7.109, 9.715, 16.899], [3.209, 7.748, 14.955], [5.343, 3.813, 18.522], [8.01, 5.653, 14.179], [2.095, 5.087, 19.321], [3.134, 1.181, 16.44], [7.863, 4.668, 11.262], [3.792, 8.281, 12.359], [4.051, 6.259, 17.204], [7.11, 0.302, 19.138], [0.25, 8.174, 15.935], [5.254, 6.139, 13.922]]}, "run_times": ["melt and quench of 2 cells with the learned potential PET-MAD, 64 runs (162 atoms): 1,986 to 5,332 s each on 4 vCPUs (AMD EPYC, Intel Xeon).", "r²SCAN relaxation, 128 runs (162 atoms): 138 to 1,000 s each on 16 vCPUs (AMD EPYC, Intel Xeon).", "HSE06 single point, 4 runs (162 atoms): 457 to 751 s each on 16 vCPUs (AMD EPYC)."]}